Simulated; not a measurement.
{"formula": "Ba2Ag7In12", "space_group": "P-6", "property": "relaxed structure and formation energy", "method": {"name": "r²SCAN", "program": "dft", "known_error": "On alloys and other crystals with few anions or none in our tests, it missed measured formation enthalpies by 0.05 eV per atom and volumes by 1.5% on average. Its competing phases and elements may have used any of our builds. Put on one zero, their energies agreed within 0.13 meV per atom in nine of ten, but about one magnetic run in fifty ended in another state."}, "notes": ["A learned potential took the relaxation's first steps, and DFT finished it. No distortion of lower symmetry was looked for, except any that an order of spins or orbitals brings, so the crystal may be unstable against one.", "The hull is built from a list of measured and predicted phases of these elements, in the same method. Most of those were relaxed by a learned potential and then loosely by DFT, which in a few left the potential's cell as it was.", "In our tests the cohesive energies of 22 transition metals missed by 0.4 eV per atom on average, and a compound carries its elements' errors in proportion.", "The states at the Fermi level are averaged over about 0.1 eV.", "A label such as Ba1 counts that element's sites, in the structure's order.", "The formation energy is relative to bcc Ba, fcc Ag and tetragonal In.", "Our list of phases has no other structure of this formula, so none was compared."], "values": {"formation_energy_eV_per_atom": -0.221, "energy_above_hull_meV_per_atom": 56, "cohesive_energy_eV_per_atom": 2.74, "band_gap_eV": 0.0, "states_at_fermi_level_per_eV_per_atom": 0.36, "unenhanced_sommerfeld_coefficient_mJ_per_K2_per_mol_of_atoms": 0.86, "density_g_per_cm3": 7.76, "volume_Å3_per_atom": 24.54, "magnetic_order": "none", "dimensions_of_bonding": 3, "is_polar": false, "nearest_neighbours_Å": {"Ag–In": 2.81, "Ba–Ag": 3.57, "Ba–In": 3.67}, "neighbours": {"Ba1": "6 Ag at 3.57 Å and 12 In (3 at 3.73, 6 at 3.79 and 3 at 3.93 Å)", "Ba2": "9 In (6 at 3.67 and 3 at 3.97 Å) and 6 Ag at 3.67 Å", "Ag1": "9 In (3 at 2.82 and 6 at 3.16 Å) [tricapped trigonal prism]", "Ag2": "7 In at 2.84 to 3.04 Å and 2 Ba at 3.67 Å", "Ag3": "7 In at 2.81 to 2.93 Å and 2 Ba at 3.57 Å", "In1": "4 Ag (1 at 2.84, 1 at 2.86 and 2 at 2.91 Å), 3 In (1 at 3.08 and 2 at 3.28 Å) and 3 Ba (2 at 3.67 and 1 at 3.93 Å) [2 more In at 3.69 Å]", "In2": "4 Ag (1 at 2.82, 2 at 2.87 and 1 at 2.88 Å), 7 In at 3.08 to 3.56 Å and 1 Ba at 3.73 Å", "In3": "4 Ag (1 at 2.81, 1 at 2.93 and 2 at 2.95 Å), 5 In (3 at 3.21 and 2 at 3.28 Å) and 3 Ba (2 at 3.79 and 1 at 3.97 Å) [distorted cuboctahedron]", "In4": "5 Ag (1 at 2.93, 2 at 3.04 and 2 at 3.16 Å) and 9 In at 3.21 to 3.74 Å"}, "shortest_distances_of_other_pairs_Å": {"Ag–Ag": 3.92}, "lowest_mixture_of_other_formulas": [{"formula": "Ag3In", "space_group": "Pmmn", "share_of_atoms": 0.381, "formation_energy_eV_per_atom": -0.054, "structure_is_by_analogy": true}, {"formula": "BaAgIn6", "space_group": "P4/mmm", "share_of_atoms": 0.381, "formation_energy_eV_per_atom": -0.352, "structure_is_from": "Alexandria"}, {"formula": "BaIn4", "space_group": "I4/mmm", "share_of_atoms": 0.238, "formation_energy_eV_per_atom": -0.513, "structure_is_from": "the Materials Project"}], "energy_above_that_mixture_meV_per_atom": 56}, "structure": {"cell": {"a": 11.34, "c": 4.627}, "sites": [["Ba", "1a", 0, 0, 0], ["Ba", "1d", "1/3", "2/3", 0.5], ["Ag", "1e", "2/3", "1/3", 0], ["Ag", "3j", 0.0562, 0.452, 0], ["Ag", "3k", 0.2515, 0.2259, 0.5], ["In", "3j", 0.1187, 0.7282, 0], ["In", "3j", 0.3799, 0.1897, 0], ["In", "3k", 0.0354, 0.2807, 0.5], ["In", "3k", 0.5425, 0.4283, 0.5]], "relaxed_in": "r²SCAN", "before_relaxation": {"source": "a calculated one from the Alexandria database", "space_group": "P-6", "cell": {"a": 11.417, "c": 4.723}, "sites": [["Ba", "1a", 0, 0, 0], ["Ba", "1d", "1/3", "2/3", 0.5], ["Ag", "1e", "2/3", "1/3", 0], ["Ag", "3j", 0.0554, 0.4537, 0], ["Ag", "3k", 0.2508, 0.2265, 0.5], ["In", "3j", 0.1207, 0.7295, 0], ["In", "3j", 0.3795, 0.1899, 0], ["In", "3k", 0.0337, 0.2798, 0.5], ["In", "3k", 0.5473, 0.4248, 0.5]]}}, "notes_on_the_results": {"notes": ["The relaxed crystal is itself among the listed phases, one from Alexandria.", "No lower state came from starting with parallel spins."]}, "run_times": {"relaxation_and_ground_state": ["The learned potential PET-MAD, first guess at the structure, which DFT may not use (21 atoms): 14 s on 4 vCPUs (Intel Xeon).", "r²SCAN single point, 2 runs (21 atoms): 41 s (20 k-points, spin-polarised) and 41 s (72 k-points, light settings) on 4 vCPUs (Intel Xeon).", "r²SCAN single point, 3 runs (21 atoms): from 9 s (72 k-points, spin-polarised, light settings) to 12 s (275 k-points) on 16 vCPUs (AMD EPYC), summing to 31 s.", "r²SCAN relaxation (21 atoms, 128 k-points, 5 steps): 17 s on 16 vCPUs (AMD EPYC).", "r²SCAN single point with band energies (21 atoms, 144 k-points, bands at 64 k-points): 64 s on 16 vCPUs (Intel Xeon).", "Together these used 36 vCPU-minutes."]}}